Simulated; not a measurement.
{"title": "HF splitting its H–F bond, from starts over In and O, on bare bixbyite In₂O₃(111)", "sort": "an etchant's dissociation", "process": "chemical etching, by neutral molecules or atoms in a vacuum, with no ions, light or solvent", "equation": "the surface + HF(g) → F (on 2 In) + H (on 1 O)", "notation": "A star marks an atom that is bound to the rest of the solid, a dot a dangling bond, and (g) one molecule or atom in the gas.", "surface": "bare bixbyite In₂O₃(111).", "molecules": ["HF, hydrogen fluoride"], "series": [{"series": "A molecule parts over two of the surface's atoms (the proton's relay: none; the surface: bare bixbyite In₂O₃(111); the atoms to which its halves are drawn: In and O)", "what_changes": "the etchant", "here": "HF"}, {"series": "A molecule parts over two of the surface's atoms (the etchant: HF; the proton's relay: none; the atoms to which its halves are drawn: a cation and O)", "what_changes": "the surface and its site", "here": "bare bixbyite In₂O₃(111); In and O"}, {"series": "A molecule parts over two of the surface's atoms (the etchant: HF; the proton's relay: none; the surface: bare bixbyite In₂O₃(111); the atoms to which its halves are drawn: In and O; the earlier steps' gas: HF)", "what_changes": "the number of earlier steps on that atom", "here": "0"}], "method": {"slab": "The slab was cut from the bulk crystal, with 3 trilayers, of which the lowest is held. Its back is bare and relaxed. For this record DFT relaxed all but the 40 held atoms of the slab's 120 (In₄₈O₇₂), in a periodic cell of 14.32 by 14.32 Å at 120° (1.78 nm²) that is 22.5 Å high. The cell's sides and the held atoms' places were set beforehand, with our DFT code, another plane-wave PAW code.", "dft": "Plane-wave PAW DFT in VASP 6.6.1, with a cutoff of 500 eV, the Γ point alone, Gaussian smearing of 0.01 eV and a dipole correction. Each gas is one molecule in a box, at the same cutoff. The PAW datasets are VASP's F_GW_new, H_GW, In_d and O_GW_new, whose projectors are applied in real space on slabs. Structures were converged on r²SCAN+rVV10's own forces, to 0.03 eV/Å unless a doubt says otherwise, by our optimiser, in which a learned potential only chooses the next point. Each energy is then a single point from a fresh start, with its total moment held at a whole number. Where a closed shell on a slab had orbitals that polarise easily, or a narrow gap, a start with opposed moments was tried too, and a triplet if that won, if the gap was narrow or, in r²SCAN+rVV10, if one atom had filled and empty levels close together. A molecule with a small gap was tried at other total moments. Other methods began from r²SCAN+rVV10's moments, and on a slab kept an open shell's total. The lowest state is given, and that search can miss a lower one. The values in HSE06-D3(BJ), rev-vdW-DF2 and RPBE are such single points on r²SCAN+rVV10's structures, and not those methods' own minima or saddles. RPBE has no dispersion term, so can put a state that dispersion binds, as it does a large adsorbed molecule, far too high. Short launches in RPBE start each run, seed its spins, and print the charges of r²SCAN+rVV10's orbitals, which they then hold still. Their energies and forces, of which VASP can warn, aren't used. HSE06's exact exchange is on VASP's coarser grid (PRECFOCK = Fast), which by an estimate puts about 1% of such cases off by 0.02 to 0.05 eV, or over 10% of a small value.", "search": "Paths were searched with the potential PET-MAD (PET-MAD-S 1.6, learned from r²SCAN without spin), with D3(BJ) added. From 11 choices of reacting atoms it relaxed 80 poses with the bonds half made, tried to climb from 11 of them to saddles, and drove the bonds from 10 other starts, and found 10 paths, repeats included. The choices were of these sorts: over two bonded atoms; over two atoms that aren't bonded. One of the lowest paths was then tried in DFT. A lower path, or another reaction altogether, may exist. Any barrier between the gas and the path's start wasn't searched for in DFT. Beside those counts, a second search from 31 new starts, with another learned potential, offered DFT two further paths.", "zero_point_terms": "They are harmonic, from the vibrations of 12 atoms at and around the reacting bonds, with all the others held. DFT's are from central differences of 0.03 Å, which soften the turning of an X–H, so that a free H₂'s or HF's reads up to about 200i cm⁻¹. "}, "known_errors": ["This sort of step hasn't been checked against measurements. Where 17 saddles from the same search were set against experiments, mostly for small molecules on silicon and metals, r²SCAN+rVV10's energy from the gas was off by 0.38 eV on average (70% of their mean size), and too low in 16. These checks, and any counts of repeated searches, are from calculations in our DFT code, another code. The quickest 26 of 28 steps that were searched afresh in both codes had the same sort of outcome, though in one a search found only a part of the path. Their r²SCAN+rVV10 barriers and other energies differed by a mean 0.018 eV (under 2%), and by at most 0.05 eV but for two reaction energies (0.13 and 0.28 eV), whose searches probably found different products. The other 2 weren't compared.", "In a random 44 steps with a whole barrier, a harder search from another seed moved that by a mean 0.04 eV (3%), and lowered no highest saddle by over 0.05 eV, but in two it found only a barrier 0.3 or 0.5 eV (5 or 48%) higher. Of eight with a partial or stray path, it lowered one by 1.05 eV (75% of those barriers' mean). Of 11 with no barrier, it gave a saddle in one. ", "Energies are electronic ones, extrapolated to no smearing, with no zero-point, thermal or entropy terms and no spin–orbit coupling. They hold for this slab and coverage, and the slab's size wasn't varied for this case."], "reacting_bonds": {"mechanism_searched": "The molecule's F is drawn towards In, but may end elsewhere. Its H is drawn towards O, but may end elsewhere.", "site_and_mechanism": "over two atoms that aren't bonded", "bonds_to_break": ["F121–H122"], "pairs_that_the_search_drew_together": ["In103–F121", "O119–H122"]}, "outcome": "No barrier was found along this path. DFT followed it downhill to the reacted state. It starts 0.30 eV below the reactants apart, with the gas's nearest atom 2.4 Å from one of the surface's.", "values": [{"quantity": "barrier from the path's start to its end", "definition": "No saddle was found, in r²SCAN+rVV10. The other methods didn't test that.", "eV": {"r²SCAN+rVV10": 0.0}}, {"quantity": "reaction energy", "definition": "The energy of the path's end less that of the reactants apart. It's negative where the step releases energy. The product is the minimum in which this path ends, and may not be the lowest.", "eV": {"r²SCAN+rVV10": -2.16, "HSE06-D3(BJ)": -1.96, "rev-vdW-DF2": -1.86, "RPBE": -1.47}, "agreement": "The slab's 3 methods with dispersion agree on the sign, and span 0.30 eV, or 14% of r²SCAN+rVV10's value. RPBE, without dispersion, has the same sign as r²SCAN+rVV10.", "zero_point_term_to_add_eV": {"r²SCAN+rVV10": 0.09}}], "notes": ["A separate search over sites and conformers found no product of this equation alone that lies more than 0.05 eV below this path's."], "states": {"about": "All of these are r²SCAN+rVV10's, unless a key names another method. An atom's number is its place in the cell, and a bonded neighbour is any atom within about 1.3 times the sum of the covalent radii, which at a saddle can be a mere contact. Energies count from the surface before the step, with any arriving gas far away. Stiff vibrations are the harmonic ones above 1300 cm⁻¹, of the atoms around the reacting bonds alone. A slab's gap and edges are those of the whole thin slab at its k-points, surface states and underside included, so they aren't the material's own. Where a molecule has no bound empty level, its LUMO is a state of its box. The dipole is the whole cell's, and is positive where its positive end is on top. Bader's charges are from VASP's smooth valence density, in basins that critic2 found, and in tests lay up to 0.23 e from those of our DFT code (about 6% of Si's, and 10% of H's). ", "in_order": [{"state": "the surface before the step", "is": "a minimum", "bonded_neighbours_Å": {"In103": "O118 2.11, O83 2.14, O85 2.16, O115 2.16, O88 2.17", "O119": "In105 2.11, In98 2.16, In100 2.16"}, "bader_charges_e": {"In103": 1.86, "O119": -1.22}, "gap_eV": {"r²SCAN+rVV10": 1.39, "HSE06-D3(BJ)": 2.35}, "band_edges_from_the_vacuum_eV": {"r²SCAN+rVV10": {"highest_filled": -6.52, "lowest_empty": -5.14}, "HSE06-D3(BJ)": {"highest_filled": -7.21, "lowest_empty": -4.86}}, "dipole_e_Å": -0.04}, {"state": "the arriving gas", "is": "a molecule of HF", "lengths_Å": {"F121–H122": 0.92}, "stiff_vibrations_per_cm": [4055], "bonded_neighbours_Å": {"F121": "H122 0.92", "H122": "F121 0.92"}, "bader_charges_e": {"F121": -0.77, "H122": 0.77}, "homo_lumo_gap_eV": {"r²SCAN+rVV10": 9.72, "HSE06-D3(BJ)": 10.73}}, {"state": "the path's start", "is": "no minimum, but the point from which DFT's free relaxation began, as the potential's search placed it", "energy_eV": -0.3, "lengths_Å": {"F121–H122": 0.93, "In103–F121": 4.06, "O119–H122": 2.44}}, {"state": "the path's end", "is": "a minimum", "energy_eV": -2.16, "lengths_Å": {"F121–H122": 3.17, "In103–F121": 6.57, "O119–H122": 0.96}, "stiff_vibrations_per_cm": [3785], "bonded_neighbours_Å": {"In103": "O118 2.12, O85 2.14, O115 2.15, O83 2.17, O88 2.17", "O119": "H122 0.96, In100 2.27, In105 2.28, In98 2.34", "F121": "In105 2.22, In94 2.32", "H122": "O119 0.96"}, "bader_charges_e": {"In103": 1.86, "O119": -1.32, "F121": -0.79, "H122": 0.66, "sum over the atoms from the gas": -0.14}, "gap_eV": {"r²SCAN+rVV10": 1.4, "HSE06-D3(BJ)": 2.37}, "dipole_e_Å": 0.09, "other_bonds_since_the_reactants": "In94–F121 and In105–F121 formed"}]}, "structures": {"about": "Positions in Å of the reacting groups and the atoms that hold them, with the vacuum along +z. The minima and saddles are r²SCAN+rVV10's. The slab is periodic in its plane, so two bonded atoms may be printed a cell apart.", "the path's start": "O83 12.72 0.96 11.91; O85 10.65 -1.72 12.12; O88 9.04 0.68 12.39; In94 13.99 6.04 12.65; In98 12.79 2.96 12.89; In100 14.31 -0.02 13.19; In103 11.05 0.19 13.04; In105 16.10 2.72 13.05; O115 10.89 2.25 13.62; O118 12.55 -0.96 13.99; O119 14.35 1.98 14.05; F121 12.46 1.23 16.70; H122 13.13 1.40 16.08", "the path's end": "O83 12.75 0.98 11.90; O85 10.67 -1.72 12.11; O88 9.05 0.69 12.37; In94 14.16 5.89 12.80; In98 12.69 2.99 12.74; In100 14.33 -0.05 13.09; In103 11.06 0.18 13.00; In105 16.15 2.93 13.13; O115 10.90 2.24 13.62; O118 12.58 -0.94 13.96; O119 14.31 1.98 14.10; F121 15.59 4.77 14.26; H122 14.19 2.03 15.05"}, "run_times": ["search for the step's paths with the learned potential PET-MAD and D3(BJ) (122 atoms): 1,090 s on 16 vCPUs (AMD EPYC).", "starts for a second search with the learned potential PET-MAD and D3(BJ) (122 atoms): 206 s on 8 vCPUs (AMD EPYC).", "searches for saddles and their ends with a learned potential, and not DFT (122 atoms): 18 s on one shared H100.", "single points on a second search's paths with the learned potential PET-MAD and D3(BJ) (122 atoms): 76 s on 4 vCPUs (Intel Xeon).", "r²SCAN+rVV10 relaxation in VASP, with the learned potential PET-MAD choosing the steps (120 atoms): 1,173 s on 16 vCPUs (AMD EPYC).", "r²SCAN+rVV10 single point in VASP, after a rough start in RPBE, 4 runs (120 to 122 atoms): 529 to 781 s each on 32 vCPUs (AMD EPYC).", "r²SCAN+rVV10 relaxation of a molecule in VASP, with the learned potential PET-MAD choosing the steps (2 atoms): 112 s on 8 vCPUs (AMD EPYC).", "r²SCAN+rVV10 single point of a molecule in VASP, after a rough start in RPBE (2 atoms): 94 s on 8 vCPUs (AMD EPYC).", "r²SCAN+rVV10 search for saddles and their ends in VASP, with the learned potential PET-MAD choosing the steps (122 atoms): 7,558 s on 32 vCPUs (AMD EPYC).", "search for the lowest product with the learned potential PET-MAD and D3(BJ) (122 atoms): 212 s on 16 vCPUs (Intel Xeon).", "r²SCAN+rVV10 relaxation in VASP, with the learned potential PET-MAD choosing the steps (122 atoms): 1,324 s on 32 vCPUs (AMD EPYC).", "rev-vdW-DF2 single point of a molecule in VASP, after a rough start in RPBE (2 atoms): 34 s on 8 vCPUs (AMD EPYC).", "RPBE single point of a molecule in VASP, after a rough start in RPBE (2 atoms): 20 s on 8 vCPUs (AMD EPYC).", "HSE06-D3(BJ) single point of a molecule in VASP, after a rough start in RPBE (2 atoms): 30 s on 8 vCPUs (AMD EPYC).", "rev-vdW-DF2 single point in VASP, after a rough start in RPBE, 2 runs (120 to 122 atoms): 482 to 492 s each on 16 vCPUs (AMD EPYC, Intel Xeon).", "RPBE single point in VASP, after a rough start in RPBE, 2 runs (120 to 122 atoms): 413 to 480 s each on 16 vCPUs (AMD EPYC, Intel Xeon).", "HSE06-D3(BJ) single point in VASP, after a rough start in RPBE, 2 runs (120 to 122 atoms): 1,310 to 2,229 s each on 32 vCPUs (AMD EPYC, Intel Xeon).", "r²SCAN+rVV10 force constants by finite differences in VASP, 2 runs (120 to 122 atoms): 10,165 to 18,894 s each on 32 vCPUs (AMD EPYC, Intel Xeon).", "r²SCAN+rVV10 force constants by finite differences in VASP (2 atoms): 263 s on 8 vCPUs (AMD EPYC)."]}